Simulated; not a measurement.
{"film": "Cu", "face": "Cu(111)", "precursor": "Cu(hfac)(vtms)", "co_reactants": ["Al(CH3)3"], "abbreviations": {"vtms": "vinyltrimethylsilane, SiC5H12", "Hhfac": "hexafluoroacetylacetone (enol), C5H2O2F6", "hfac": "hexafluoroacetylacetonate, C5HO2F6"}, "about": "A calculated cycle of thermal atomic layer deposition (ALD), in growth on one face of the film itself, so it says nothing of nucleation on another material. Its values are calculated, and use a measurement only where they say so. The precursor and the process may never have been tried, and volatility wasn't calculated. * marks an adsorbed species, (g) a gas and (s) a solid. Formulas show which atoms are joined, and no multiple bonds.", "caveat": "In rev-vdW-DF2's tests of this slab with Cl, CO and an adatom, a finer k-mesh than the energies' moved an energy of adsorption by up to 0.02 eV (1.4%), a wider cell (where the site was the same) by 0.03 eV (2.2%), and more held layers by 0.04 eV (3.0%), where the percentages are of those energies' mean size.", "series": ["Thermal ALD on Cu(111) with Al(CH3)3, in which the metal's precursor changes", "Thermal ALD on Cu(111) from Cu(hfac)(vtms), in which the co-reactant changes", "Thermal ALD from Cu(hfac)(vtms) and Al(CH3)3, in which the film or its face changes"], "conditions": "Single Al(CH3)3 units are in equilibrium with larger molecules, which are taken to land as such units with no barrier.", "method": {"slab": "The slab was cut from the crystal at rev-vdW-DF2's lattice (a = 3.608 Å), and is 6.2 Å thick, with its lowest 50% of atoms held.", "dft": "Plane-wave PAW DFT in our DFT code. Each adsorbed fragment and each step was calculated alone on a slab about 11 to 14 Å wide. Learned potentials proposed poses and paths, and rev-vdW-DF2 gave the structures and the adsorbates' harmonic vibrations. r²SCAN+rVV10, optB88-vdW and RPBE are single points on those. optB88-vdW is close kin to rev-vdW-DF2, so their agreement shows little. RPBE has no dispersion, and can leave a molecule unbound on those structures, which acts as a false barrier to its landing, so its kinetics means little for bulky precursors.", "network": "The steps were listed by rule: the loss of each ligand, the scissions of small fragments, chosen transfers of H and of ligands, and the ways to volatile products. A step outside that list may be faster. A metal complex or silane that any of our cycles doses is taken only in the pose in which it lands, even where a step makes it on the face. Some have a form that is lower by 0.2 to about 2 eV, so such a step can be far too slow. A larger ligand breaks down only by the one or two routes that a rough search with the learned potential PET-MAD found easiest, and takes H in one order. That choice matters: for one Ru precursor, adding other cycles' carbon fragments cut the growth 7 to 600 times, and the precursor's own deposition thousands of times. The co-reactant by itself runs on all this cycle's steps, which depend on the precursor's ligands, so its own deposit, and whether growth counts as self-limited, can differ greatly between cycles on one face.", "rates": "Harmonic transition-state theory, on the adsorbates' own modes less a saddle's lowest, with those under 50 cm⁻¹ raised to that, and ideal gases with their full entropy. There's no tunnelling, and equivalent paths count once. Diffusion and a molecule's landing in its adsorbed state are assumed to have no barrier. An atom joins or leaves a solid, with no barrier, as a bare adatom. On a flat face a lone one usually lies well above the solid, so the last ligand may leave more easily at a real step or island. A metal atom can also do so with one of the face's O, as at a kink, and in a further run with one halogen. Either can give etching, which may or may not be real. Where DFT's layers of a compound film's own elements, or of Al or Zn, gather into islands, atoms also pass straight between those and the solids, which can speed etching as well as growth, though a step's values are a lone adatom's. Other atoms first have to leave theirs.", "simulation": "Our own mean-field rate equations, with 15 sites a nm² and nothing fitted to measurements, ran from the clean face for up to 100 cycles. Residues can go on building up for thousands, so even a growth that isn't marked as still changing may later fall, or stop. By-products never return, one with a metal, Si or B but no C or H leaves no faster than its vapour pressure in that functional allows (where it isn't also a reactant, and the calculated solids and 100 Pa of O2 can make it up; RPBE's is often many powers of ten above the others', and can give false etching), and the face keeps its structure. In a cycle, residues stay on top and block the face, and a solid that their chemical potentials favour is only noted. The precursor was also run by itself, on the steps that all its cycles on this face share, and once more with its metal's carbides, nitrides, oxides and phosphides free to grow and one atomic layer of the film within reach. Any carbon of its own can also become graphite, with no barrier, in a third such run, and in no other. In those three its own O, and its N except on a nitride, are crowded as its other fragments are. No other solid has a surface of its own, so the model can miss the growth of an oxide that ends a real window. The cycles ended sooner only where they repeated exactly, or were very slow to integrate. Any others are marked as still changing if their deposit varied by over 5% plus 0.005 atoms a nm² in the last 30, unless they swing. A swing's mean can depend on the time steps. Bare foreign adatoms that are under 1e-20 a site name no solid, unless the face also holds islands of them, or bare carbon chains.", "crowding": "A fragment's binding weakens as in DFT's layers of it, or of one with the same two or more atoms other than H, and steeply beyond the densest, which a small cell can make too sharp for a large ligand. Any other, and NH3, is raised by the layer's spreading pressure times its van der Waals footprint, and if it's volatile by at most its binding. Any attraction in DFT's layers is left out, unless single atoms gather into islands. A gas with a calculated vapour pressure counts as volatile above 1e-4 Pa, a sharp switch that can itself start or stop the growth. Only this cycle's own layers lend their curves, so another cycle on this face may crowd the same fragment differently. A molecule that may lie on top of the layer takes almost no room, so one that evaporates slowly can pile up past a layer. A metal complex's saddle is raised as its reactants are, and any other by the mean of its two sides. There are no hydrogen bonds between unlike species, so NH3 and H2O are hindered too much. In 5678 of our rev-vdW-DF2 calculations of a fragment or a saddle in a layer of another, made after this rule was chosen, the mean rise was 0.52 eV, and 0.80 eV by this rule, whose mean error was 0.50 eV (77% of the rises' mean size). 40% of those layers were of O, CO, Cl or F, and 75% on pure metals. A full layer can jam, since a step's products need their whole size in it, which can give a false lack of growth. Growth can be very sensitive to those sizes: making one residue 7% smaller cut one cycle's a hundredfold, and giving fragments that differ only in H their own sizes, in place of one, moved some onsets by over 200 K, in several functionals alike. The model also assumes that H crowds only H, that bare metal atoms crowd only each other, that a co-reactant's own O, N, halogen, Si, B, Al or Zn species crowd only each other (but for O beside a halide or oxide precursor), and that all the rest crowd each other. In DFT's layers those groups do crowd each other. The assumption stands in for a real layer's defects and for reactions on top of it, so the groups' amounts can add up to more than a real face holds. One further run has a single group. Where a layer was calculated in two cells, and its lone fragment binds more strongly in the wider one than in the narrower, that gain is left out, as is any smaller repulsion."}, "checks_against_measurements": ["This model missed our pass mark against published processes (70% of each outcome right, and temperatures within 50 K, better than guessing their median and 75% in order). So did an earlier version, whose cases guided its changes. It ran at its own doses, on flat faces, and is fitted to no case, but wasn't built blind to any. Growth counted, self-limited or not, at any temperature that the paper tried, unless one foreign solid stayed favoured. The figures are rev-vdW-DF2's. Its new cases are too few for a pass. Of 6 processes that grew the metal, it grew it in 3, but all of those are just old cases with one more dose. In 6 that grew an oxide or a nitride, it grew no metal, but nothing else either. For 7 precursors, its temperatures of decomposition were a mean 219 K from the published ones (42% of the absolute temperature; +162 K with its sign), or 120 K (23%; +40 K) if their carbon can become graphite, against 85 K for guessing their median. Many of the published ones are only upper bounds, and one is disputed. On the old cases, which are no test of the changes, it grew the metal in 19 of the 24 that did (RPBE in 4, and rev-vdW-DF2 in 2 if every adsorbate crowds every other), and wrongly in 3 of the 11 that didn't. It was off by 78 K (16%; +58 K) in 18 lowest reported temperatures of growth, against 47 K for guessing, and by 267 K (50%; +255 K) in 8 of decomposition, or 126 K (24%; +37 K) with graphite, against 86 K. Most of the processes that grew the metal burn the ligands of Ru, Rh or Ir, and none confirms the model's growth from a chloride, or of a silicide or an aluminide.", "The model also missed our pass mark on published processes for Co, Cu, Ni, Pt, W and four nitrides, with no silicide or aluminide among them. They were listed beforehand, but the model was then changed after runs on closely related cycles, and a few weren't calculated. In rev-vdW-DF2 it grew the metal in 13 of 15 that did (7 if every adsorbate crowds every other, and 4 in RPBE), though two of those were only a Cu precursor's own decomposition. The count stayed at 13 until more of nitrogen's steps were added, which made it 14, but that came after these results had been seen, so the gain is no test. It grew the metal in just 2 of 12 more that had been set aside as poorer tests. It grew a conducting nitride in 2 of 10 that did, and only from 450 °C. Of 28 that gave an oxide, another nitride or nothing, it wrongly grew the conductor in 11 (4 with that crowding), and nothing in 14. With O₂ or O₃ as the only co-reactant, all 12 processes of Co, Cu, Ni and W really gave oxides, but it gave the metal in 7. It was off by a mean 122 K (23% of the absolute temperature; +89 K with its sign) in 11 lowest reported temperatures of growth, most of all on the nitrides, against 79 K for guessing their median. In 11 temperatures of decomposition, many only bounds and none on Cu or Ni, it was off by 264 K (51%; +264 K), or 135 K (26%; +84 K) with graphite, against 66 K.", "Against the tabulated enthalpies of 26 whole reactions of 12 precursors (halides, carbonyls and RuO₄), for each molecule of precursor, the mean absolute error was 1.57 eV (47% of the mean size) in rev-vdW-DF2, 1.59 (47%) in r²SCAN+rVV10, 1.94 (57%) in optB88-vdW and 1.76 (52%) in RPBE. Every one was too far uphill in every method, so the methods' spread doesn't show this error. VASP repeated three of them in all but RPBE, and was a further 0.05 to 0.36 eV uphill (2% to 13% of the error). In rev-vdW-DF2, 93 differences between them of over 0.3 eV (5.1 on average) were 15% off, and 95% had the right sign. So rev-vdW-DF2 missed our pass mark (0.5 eV and 15%). For 3 that burn two precursors' ligands, the mean absolute error was 5.53 eV (8.9% of the mean size) in rev-vdW-DF2, 4.46 (7.1%) in r²SCAN+rVV10, 5.67 (9.1%) in optB88-vdW and 4.88 (7.8%) in RPBE. So rev-vdW-DF2 missed our pass mark (the same).", "Against 15 barriers of small molecules on Ru, Rh, Ir and NiAl, derived from measurements (three are those of functionals that match molecular beams, one of them RPBE), the mean absolute error was 0.41 eV (46% of the mean size) in rev-vdW-DF2, 0.50 (55%) in r²SCAN+rVV10, 0.35 (39%) in optB88-vdW and 0.16 (18%) in RPBE. On average rev-vdW-DF2 put the 7 from the gas 0.56 eV (77%) too low, the 5 splittings on the surface 0.29 eV (31%) too low and the 3 recombinations 0.28 eV (22%) too high. In rev-vdW-DF2, 29 differences between them of over 0.2 eV (0.87 on average) were 58% off, and 86% had the right sign. So rev-vdW-DF2 missed our pass mark (0.2 eV and 25%, with differences under 50% off and 85% right in sign). RPBE met it. Trends between faces are barely tested. No measured case had a halogen, a precursor or a large ligand, or was on Mo or a silicide.", "Against 9 binding energies of H, O and small molecules on Ru, Rh and Ir, derived from measurements, the mean absolute error was 0.33 eV (29% of the mean size) in rev-vdW-DF2, 0.49 (43%) in r²SCAN+rVV10, 0.33 (29%) in optB88-vdW and 0.29 (25%) in RPBE. In rev-vdW-DF2, all of them were too strong. RPBE's error is mostly that of NH₃ and two alkanes, which it binds too weakly or not at all. So rev-vdW-DF2 missed our pass mark (0.2 eV and 25%, with differences under 50% off and 85% right in sign). Trends between faces are barely tested. No measured case had a halogen, a precursor or a large ligand, or was on Mo or a compound."], "this_network": {"fragments": 89, "steps": {"with a saddle": 117, "with no saddle on their lowest proposed path": 1, "with an estimated top": 5, "dropped, since a fragment of theirs falls apart by itself": 1}, "layers": 16}, "how_steps_are_given": "All are for the bare face, and count from reactants that lie apart, so crowding changes them. A rate is the constant times each reactant's coverage, and a landing's is for one site at its dose's pressure. The lists of fastest steps rank only scissions, chosen transfers and desorption, and not additions or most other reverse steps, which may be faster.", "cycle": {"simulation": "rev-vdW-DF2's at 250 °C", "outcome": "self-limited growth, with solid C favoured", "its last cycle's balance for each Cu atom, to two figures, without traces but with side reactions, which an endless supply of gas can make huge": "1.2 Cu(hfac)(vtms)(g) + 0.82 Al(CH3)3(g) → Cu(s) + 0.18 Cu(hfac)2(g) + 0.82 Al(hfac)(CH3)2(g) + 1.2 vtms(g) + 0.8 CH3(g)", "route": "One closed route along that cycle's net flows, for one unit of Cu. Others run beside it, so its net reaction needn't be the balance.", "net": {"reaction": "Cu(hfac)(vtms)(g) + Al(CH3)3(g) → Cu(s) + Al(hfac)(CH3)2(g) + vtms(g) + CH3(g)", "electronic energy, and free energy at 200, 300 and 400 °C with each gas at 1 bar, in eV": {"rev-vdW-DF2": [-0.17, -0.96, -1.1, -1.25], "r²SCAN+rVV10": [-0.43, -1.22, -1.36, -1.51], "optB88-vdW": [-0.21, -1.0, -1.15, -1.29], "RPBE": [-0.13, -0.92, -1.07, -1.21]}, "by_other_methods": {"about": "Enthalpy at 298 K, partly from measurement. The gases and the solid's free atoms are in each method, in Gaussians, with rev-vdW-DF2's vibrations. It has no spin–orbit coupling, whose lowering of a heavy atom would put deposition further downhill. No rate or simulation uses it. Against the tabulated enthalpies of 12 reductions of gaseous halides and oxides by H₂, the mean absolute error was 0.46 eV (20% of the mean size) in ωB97M-V, 0.55 (23%) in ωB97M(2) and 0.35 (15%) in CCSD(T). So ωB97M-V missed our pass mark (0.5 eV and 15%). On the 26 reactions by which the slabs' methods were checked, the mean absolute error was 0.72 eV (21% of the mean size) in ωB97M-V, 0.85 (25%) in ωB97M(2) and 0.32 (9.4%) in CCSD(T). On the 3 that burn ligands, the mean absolute error was 1.68 eV (2.7% of the mean size) in ωB97M-V, 1.68 (2.7%) in ωB97M(2) and 0.32 (2.1%) in CCSD(T) (on the 1 that gave a value). No scored case had Rh or Ir.", "enthalpy_at_25_°C_eV": {"CCSD(T)": 0.03, "ωB97M-V": -0.35, "ωB97M(2)": 0.08}}}, "doses": [{"dose": "Cu(hfac)(vtms)", "sum": "Cu(hfac)(vtms)(g) + Al(CH3)* → Cu(s) + Al(hfac)(CH3)* + vtms(g)", "steps": [{"step": "Cu(hfac)(vtms)(g) → Cu(hfac)(vtms)*", "rev-vdW-DF2": [-1.21, 0.0, 3.6, 3.6, 3.5], "r²SCAN+rVV10": [-1.69, 0.0, 3.6, 3.6, 3.5], "optB88-vdW": [-1.57, 0.0, 3.6, 3.6, 3.5], "RPBE": [0.81, 0.81, -10.1, -8.4, -7.2]}, {"step": "Cu(hfac)(vtms)* → Cu(vtms)* + hfac*", "rev-vdW-DF2": [0.3, 0.3, 10.7, 11.3, 11.7], "r²SCAN+rVV10": [0.18, 0.18, 11.9, 12.1, 12.2], "optB88-vdW": [0.41, 0.41, 9.4, 10.3, 10.9], "RPBE": [0.07, 0.07, 12.7, 12.7, 12.8], "bonds_at_the_saddle": "Cu–O 2.42 Å", "log10_prefactor": 13.9}, {"step": "Al(CH3)* + hfac* → Al(hfac)(CH3)*", "rev-vdW-DF2": [-1.68, 0.0, 12.8, 12.6, 12.5], "r²SCAN+rVV10": [-1.52, 0.04, 11.5, 11.5, 11.6], "optB88-vdW": [-1.76, 0.0, 13.0, 13.1, 12.9], "RPBE": [-1.73, 0.0, 13.0, 13.0, 12.9], "bonds_at_the_saddle": "Al–O 2.96 Å", "log10_prefactor": 12.6}, {"step": "Cu(vtms)* → Cu* + vtms*", "note": "Its top is the highest of several saddles.", "rev-vdW-DF2": [0.73, 0.81, 4.4, 5.9, 7.0], "r²SCAN+rVV10": [0.72, 0.84, 4.2, 5.7, 6.8], "optB88-vdW": [0.73, 0.79, 4.7, 6.2, 7.2], "RPBE": [1.13, 1.13, 0.9, 3.1, 4.6], "bonds_at_the_saddle": "Cu–C 3.09 Å", "log10_prefactor": 13.1}, {"step": "vtms* → vtms(g)", "rev-vdW-DF2": [0.59, 0.59, 11.5, 12.5, 13.1], "r²SCAN+rVV10": [0.9, 0.9, 8.2, 9.7, 10.8], "optB88-vdW": [0.66, 0.66, 10.7, 11.8, 12.6], "RPBE": [-0.61, 0.0, 13.0, 13.1, 13.1], "log10_prefactor": 17.7}, {"step": "Cu* → Cu(s)", "reaction_energy_eV": {"rev-vdW-DF2": -0.81, "r²SCAN+rVV10": -0.97, "optB88-vdW": -0.76, "RPBE": -0.7}}]}, {"dose": "Al(CH3)3", "sum": "Al(hfac)(CH3)* + Al(CH3)3(g) → Al(hfac)(CH3)2(g) + Al(CH3)* + CH3(g)", "steps": [{"step": "Al(CH3)3(g) → Al(CH3)3*", "rev-vdW-DF2": [-0.78, 0.0, 5.0, 4.9, 4.9], "r²SCAN+rVV10": [-1.11, 0.0, 5.0, 4.9, 4.9], "optB88-vdW": [-0.85, 0.0, 5.0, 4.9, 4.9], "RPBE": [0.27, 0.27, -1.9, -1.2, -0.7]}, {"step": "Al(CH3)3* → Al(CH3)2* + CH3*", "note": "Its top isn't a converged saddle, but is held where a learned potential's was.", "rev-vdW-DF2": [0.06, 0.23, 10.6, 11.0, 11.3], "r²SCAN+rVV10": [-0.01, 0.21, 10.8, 11.2, 11.5], "optB88-vdW": [0.16, 0.3, 9.9, 10.5, 10.8], "RPBE": [0.05, 0.25, 10.4, 10.9, 11.2], "log10_prefactor": 13.1}, {"step": "Al(CH3)2* → Al(CH3)* + CH3*", "rev-vdW-DF2": [0.26, 0.53, 5.8, 6.8, 7.5], "r²SCAN+rVV10": [0.1, 0.47, 6.5, 7.4, 8.0], "optB88-vdW": [0.38, 0.59, 5.2, 6.3, 7.1], "RPBE": [0.44, 0.68, 4.3, 5.6, 6.5], "bonds_at_the_saddle": "Al–C 2.88 Å", "log10_prefactor": 11.5}, {"step": "Al(hfac)(CH3)* + CH3* → Al(hfac)(CH3)2*", "rev-vdW-DF2": [0.15, 0.73, 4.0, 5.3, 6.2], "r²SCAN+rVV10": [0.43, 0.58, 5.5, 6.6, 7.3], "optB88-vdW": [0.02, 0.7, 4.3, 5.5, 6.4], "RPBE": [-0.5, 1.37, -2.8, -0.3, 1.4], "bonds_at_the_saddle": "Al–C 2.39 Å", "log10_prefactor": 11.7}, {"step": "Al(hfac)(CH3)2* → Al(hfac)(CH3)2(g)", "rev-vdW-DF2": [0.59, 0.59, 11.8, 12.7, 13.1], "r²SCAN+rVV10": [0.83, 0.83, 9.2, 10.6, 11.6], "optB88-vdW": [0.82, 0.82, 9.4, 10.7, 11.7], "RPBE": [-0.41, 0.0, 13.0, 13.1, 13.1], "log10_prefactor": 17.9}, {"step": "CH3* → CH3(g)", "rev-vdW-DF2": [1.63, 1.63, -0.2, 2.6, 4.5], "r²SCAN+rVV10": [1.7, 1.7, -0.9, 2.0, 4.1], "optB88-vdW": [1.55, 1.55, 0.6, 3.3, 5.1], "RPBE": [1.05, 1.05, 5.9, 7.7, 8.9], "log10_prefactor": 16.9}]}]}, "competing_reactions": {"fastest_steps_of_each_reactant_and_ligand": {"Cu(hfac)(vtms)*": [{"step": "Cu(hfac)(vtms)* → Cu(vtms)* + hfac*", "values": "as above"}, {"step": "Cu(hfac)(vtms)* → Cu(hfac)(vtms)(g)", "rev-vdW-DF2": [1.21, 1.21, 5.1, 7.3, 8.7], "r²SCAN+rVV10": [1.69, 1.69, 0.1, 3.1, 5.2], "optB88-vdW": [1.57, 1.57, 1.3, 4.1, 6.0], "RPBE": [-0.81, 0.0, 13.0, 13.1, 13.1], "log10_prefactor": 17.9}, {"step": "Cu(hfac)(vtms)* + H* → Cu(vtms)* + Hhfac*", "note": "Its top is the highest of several saddles.", "rev-vdW-DF2": [0.4, 0.88, 4.7, 6.2, 7.3], "r²SCAN+rVV10": [0.72, 1.07, 2.7, 4.6, 5.9], "optB88-vdW": [0.51, 0.93, 4.1, 5.7, 6.9], "RPBE": [-0.31, 0.8, 5.5, 6.9, 7.9], "bonds_at_the_saddle": "Cu–O 2.01 Å, O–H 1.31 Å", "log10_prefactor": 14.0}], "Al(CH3)3*": [{"step": "Al(CH3)3* → Al(CH3)2* + CH3*", "values": "as above"}, {"step": "Al(CH3)3* → Al(CH3)3(g)", "rev-vdW-DF2": [0.78, 0.78, 8.6, 9.9, 10.8], "r²SCAN+rVV10": [1.11, 1.11, 5.1, 7.1, 8.4], "optB88-vdW": [0.85, 0.85, 7.9, 9.3, 10.3], "RPBE": [-0.27, 0.0, 13.0, 13.1, 13.1], "log10_prefactor": 16.8}], "vtms*": [{"step": "vtms* → vtms(g)", "values": "as above"}, {"step": "vtms* → Si(CH3)3* + CH2CH*", "rev-vdW-DF2": [0.44, 0.88, 2.6, 4.2, 5.4], "r²SCAN+rVV10": [0.26, 0.8, 3.5, 5.0, 6.0], "optB88-vdW": [0.54, 0.97, 1.7, 3.5, 4.7], "RPBE": [0.67, 1.17, -0.5, 1.6, 3.2], "bonds_at_the_saddle": "C–Si 2.49 Å", "log10_prefactor": 12.0}, {"step": "vtms* → Si(CH3)2(CHCH2)* + CH3*", "rev-vdW-DF2": [0.35, 1.42, -2.9, -0.3, 1.5], "r²SCAN+rVV10": [0.13, 1.32, -1.9, 0.6, 2.3], "optB88-vdW": [0.47, 1.54, -4.2, -1.4, 0.6], "RPBE": [0.72, 1.84, -7.4, -4.0, -1.7], "bonds_at_the_saddle": "Si–C 2.25 Å", "log10_prefactor": 12.2}], "hfac*": [{"step": "hfac* → CF2C(O)CHC(CF3)O* + F*", "rev-vdW-DF2": [0.14, 0.92, 3.3, 4.9, 6.0], "r²SCAN+rVV10": [-0.16, 0.85, 4.0, 5.5, 6.5], "optB88-vdW": [0.12, 0.87, 3.8, 5.3, 6.4], "RPBE": [0.69, 1.33, -1.2, 1.2, 2.9], "bonds_at_the_saddle": "C–F 1.93 Å", "log10_prefactor": 13.0}, {"step": "hfac* → CF3C(O)CC(CF3)O* + H*", "rev-vdW-DF2": [0.37, 1.15, 1.7, 3.6, 4.9], "r²SCAN+rVV10": [0.22, 1.15, 1.8, 3.6, 4.9], "optB88-vdW": [0.46, 1.26, 0.6, 2.6, 4.1], "RPBE": [0.62, 1.3, 0.2, 2.3, 3.8], "bonds_at_the_saddle": "C–H 1.70 Å", "log10_prefactor": 13.7}], "CH3*": [{"step": "CH3* → CH3(g)", "values": "as above"}, {"step": "CH3* → CH2* + H*", "rev-vdW-DF2": [0.78, 1.39, -0.8, 1.6, 3.2], "r²SCAN+rVV10": [0.71, 1.39, -0.8, 1.5, 3.2], "optB88-vdW": [0.83, 1.44, -1.3, 1.1, 2.8], "RPBE": [0.87, 1.47, -1.6, 0.9, 2.6], "bonds_at_the_saddle": "C–H 2.09 Å", "log10_prefactor": 13.8}]}, "the_precursor_alone": {"gases_given_off_less_taken_up_per_nm2": {"Cu(hfac)(vtms)(g)": -3.3, "vtms(g)": 3.3, "HF(g)": 2.0, "Cu(hfac)2(g)": 0.3, "C2H2(g)": 0.24, "Hhfac(g)": 0.067, "H2(g)": 0.0099}, "left_on_each_nm2": {"CF3C(O)CC(CF3)O*": 2.1, "F*": 1.2, "CCO*": 1.1}, "one_of_its_routes": "Cu(hfac)(vtms)(g) → 1/2 Cu(s) + 1/2 Cu(hfac)2(g) + vtms(g)", "steps": [{"step": "Cu(hfac)(vtms)(g) → Cu(hfac)(vtms)*", "values": "as above"}, {"step": "Cu(hfac)(vtms)* → Cu(vtms)* + hfac*", "values": "as above"}, {"step": "Cu(vtms)* → Cu* + vtms*", "values": "as above"}, {"step": "Cu* + hfac* → Cu(hfac)*", "times": "1/2", "rev-vdW-DF2": [-0.62, 0.06, 11.7, 11.8, 11.9], "r²SCAN+rVV10": [-0.56, 0.12, 11.2, 11.4, 11.5], "optB88-vdW": [-0.59, 0.04, 12.0, 12.1, 12.1], "RPBE": [-1.07, 0.0, 12.4, 12.4, 12.4], "bonds_at_the_saddle": "Cu–O 3.89 Å", "log10_prefactor": 12.4}, {"step": "Cu(hfac)* + hfac* → Cu(hfac)2*", "times": "1/2", "rev-vdW-DF2": [-0.04, 0.06, 11.8, 11.9, 12.0], "r²SCAN+rVV10": [0.01, 0.12, 11.1, 11.3, 11.5], "optB88-vdW": [-0.16, 0.0, 13.0, 12.9, 12.8], "RPBE": [0.17, 0.21, 10.1, 10.5, 10.8], "bonds_at_the_saddle": "Cu–O 2.46 Å", "log10_prefactor": 12.4}, {"step": "Cu(hfac)2* → Cu(hfac)2(g)", "times": "1/2", "rev-vdW-DF2": [1.65, 1.65, 0.3, 3.3, 5.3], "r²SCAN+rVV10": [2.08, 2.08, -4.2, -0.5, 2.1], "optB88-vdW": [2.04, 2.04, -3.8, -0.1, 2.4], "RPBE": [-0.42, 0.0, 13.0, 13.1, 13.1], "log10_prefactor": 17.8}, {"step": "vtms* → vtms(g)", "values": "as above"}, {"step": "Cu* → Cu(s)", "times": "1/2", "values": "as above"}]}, "by_thermodynamics": {"Cu(hfac)(vtms)": {"reaction": "Cu(hfac)(vtms)(g) → SiO2(s) + Cu(s) + 33/4 C(s) + 7/4 CH4(g) + 6 HF(g)", "electronic energy, and free energy at 200, 300 and 400 °C with each gas at 1 bar, in eV": {"rev-vdW-DF2": [-8.85, -13.02, -13.82, -14.61], "r²SCAN+rVV10": [-8.83, -13.0, -13.8, -14.59], "optB88-vdW": [-8.92, -13.08, -13.89, -14.68], "RPBE": [-7.66, -11.83, -12.64, -13.43]}}, "Al(CH3)3": {"reaction": "3 Cu(s) + Al(CH3)3(g) → Cu3Al(s) + 3/4 C(s) + 9/4 CH4(g)", "electronic energy, and free energy at 200, 300 and 400 °C with each gas at 1 bar, in eV": {"rev-vdW-DF2": [-2.03, -2.38, -2.45, -2.52], "r²SCAN+rVV10": [-2.12, -2.47, -2.55, -2.61], "optB88-vdW": [-1.83, -2.18, -2.25, -2.32], "RPBE": [-1.89, -2.24, -2.31, -2.38]}}}, "decomposition_in_the_gas": {"method": "Single points in Gaussian bases in our DFT code, on PBE0-D3(BJ) structures, for the single steps that a search with the learned potential OrbMol-v2 found likeliest. Saddles have transition-state theory's rates, and bonds that break without one a ceiling, from rejoining at every collision. Surfaces, chains and routes of several steps aren't counted, and can be far faster. Against 5 measured rates of silanes' and aluminium alkyls' eliminations at high pressure, the rates were off by a mean factor of 18.1 in ωB97M-V, 19.8 in PBE0-D3(BJ) and 86.0 in r²SCAN-D4. So ωB97M-V missed our pass mark (tenfold, with differences under 50% off and 85% right in sign). No transition metal's rate was checked, nor the slowing at low pressure. These rates aren't in the simulation.", "Cu(hfac)(vtms)": {"fastest_at_400_°C": "Cu(hfac)(vtms) → Cu(hfac) + vtms", "log10 of a ceiling on the calculated channels' forward rate per second at 200, 300 and 400 °C": {"ωB97M-V": [1.1, 4.4, 6.4], "PBE0-D3(BJ)": [-0.4, 3.1, 5.6], "r²SCAN-D4": [-4.1, 0.1, 3.0], "ωB97M(2)": [-2.0, 1.8, 4.5], "CCSD(T)": [-1.2, 2.4, 5.0]}}, "Al(CH3)3": {"fastest_at_400_°C": "Al(CH3)3 → Al(CH3)2 + CH3", "log10 of a ceiling on the calculated channels' forward rate per second at 200, 300 and 400 °C": {"ωB97M-V": [-21.6, -14.8, -9.9], "PBE0-D3(BJ)": [-18.9, -12.6, -8.1], "r²SCAN-D4": [-17.6, -11.4, -7.1], "ωB97M(2)": [-21.1, -14.3, -9.6], "CCSD(T)": [-20.3, -13.7, -9.0]}}}}, "one_simulated_cycle": {"about": "Only the largest amounts are given.", "doses": [{"dose": "Cu(hfac)(vtms)", "gases_given_off_less_taken_up": {"Cu(hfac)(vtms)(g)": -1.7, "vtms(g)": 1.7, "Cu(hfac)2(g)": 0.26, "Al(hfac)(CH3)2(g)": 0.24, "HF(g)": 0.042, "Al(CH3)3(g)": 0.028}, "left_after_its_purge": {"CCO*": 2.0, "CF3C(O)CC(CF3)O*": 1.8, "F*": 0.39, "C2*": 0.35}}, {"dose": "Al(CH3)3", "gases_given_off_less_taken_up": {"Al(CH3)3(g)": -1.2, "CH3(g)": 1.2, "Al(hfac)(CH3)2(g)": 0.96, "C2H2(g)": 0.0064}, "left_after_its_purge": {"CCO*": 2.0, "CF3C(O)CC(CF3)O*": 1.7, "Al(CH3)*": 0.98, "F*": 0.4, "C2*": 0.35, "CF*": 0.2}}]}}